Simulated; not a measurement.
{"formula": "NbF5", "space_group": "C2/m", "property": "relaxed structure and ground state", "method": {"name": "r²SCANh", "program": "dft", "in_general": "The crystal is relaxed with density functional theory in a plane-wave PAW code, using r²SCANh, a hybrid of r²SCAN with a tenth of exact exchange, with spin. DFT starts from a learned potential's guess (PET-MAD or PET-OMat) where that lies near the starting structure, and from the starting structure too where the guess goes far. A few collinear magnetic orders are tried wherever a moment survives, and the relaxation keeps the starting symmetry unless such an order lowers it. All this is at 0 K, for perfectly ordered crystals, without zero-point energy, spin–orbit coupling, a Hubbard U or long-range dispersion forces. Here r²SCAN relaxes each crystal first and searches its magnetic orders. r²SCANh then relaxes it again on a coarser k-mesh, and its energy is corrected to the usual mesh by the change that r²SCAN shows between the two. That leaves an error of about 2 meV per atom in an insulator, and up to 20 in a metal. Where both functionals give a crystal no moments and a gap of over 0.15 eV, and r²SCAN shows that the coarser mesh displaces its structure, that is corrected in the same way."}, "values": {"volume_Å3_per_atom": 14.38, "density_g_per_cm3": 3.62, "formation_energy_eV_per_atom": -3.369, "band_gap_eV": 6.66, "least_direct_gap_eV": 6.68, "magnetic_order": "none"}, "structure": {"cell": {"a": 9.596, "b": 14.428, "c": 5.027, "beta": 97.55}, "sites": [["Nb", "4g", 0, 0.2026, 0], ["Nb", "4i", 0.2588, 0, 0.7462], ["F", "4i", 0.1296, 0, 0.4402], ["F", "4i", 0.3374, 0, 0.1053], ["F", "8j", 0.1083, 0.1835, 0.3286], ["F", "8j", 0.1189, 0.2861, 0.8748], ["F", "8j", 0.1215, 0.0955, 0.8797], ["F", "8j", 0.1336, 0.4043, 0.3486]], "relaxed_in": "r²SCANh", "starting_structure": "a calculated one from the Materials Project", "before_relaxation": {"space_group": "C2/m", "cell": {"a": 9.51, "b": 14.378, "c": 4.941, "beta": 98.57}, "sites": [["Nb", "4g", 0, 0.2051, 0], ["Nb", "4i", 0.2626, 0, 0.7419], ["F", "4i", 0.1276, 0, 0.4227], ["F", "4i", 0.3468, 0, 0.1153], ["F", "8j", 0.1129, 0.1861, 0.3434], ["F", "8j", 0.122, 0.2904, 0.873], ["F", "8j", 0.1235, 0.0963, 0.8799], ["F", "8j", 0.1273, 0.4021, 0.3538]]}}, "notes_on_the_results": {"notes": ["Relaxed NbF₅: space group C2/m, 24 atoms in the primitive cell, 14.38 Å³ per atom, 3.62 g/cm³", "Neighbours: Nb1 and Nb2 have 6 F at 1.82 to 2.08 Å [NbF₆ octahedron, uneven bonds, angles 83 to 98°]. F1, F2, F3, F4 and F6 have 1 Nb at 1.82 to 1.86 Å. F5 has 2 Nb at 2.07 and 2.08 Å (173° apart).", "The strongest bonds, judged by their lengths, form separate Nb₄F₂₀ groups, and the shortest contact between those is F–F at 2.63 Å.", "Formation energy: −3.369 eV per atom, from bcc Nb (space group Im-3m) and F₂ molecules.", "Magnetism: no moments.", "r²SCAN had relaxed the crystal to 14.37 Å³ per atom.", "Band gap (r²SCANh): 6.66 eV, indirect, from Γ to the zone-boundary point k = (0, 1, 0). The least direct gap is 6.68 eV, at a point near k = (0.8, 0, −0.34). On this structure r²SCAN's gap is 5.61 eV, and its least direct gap is 5.63 eV. Here k is in the reciprocal axes of the conventional cell."]}, "run_times": {"this_calculation": ["r²SCAN single point, 2 runs (24 atoms): 9 s (120 k-points) and 10 s (36 k-points, spin-polarised) on 16 vCPUs (AMD EPYC).", "r²SCAN single point (24 atoms, 12 k-points): 16 s on 4 vCPUs (AMD EPYC).", "r²SCAN relaxation, 2 runs (24 atoms): 13 s (120 k-points, 2 steps) and 14 s (36 k-points, 7 steps) on 16 vCPUs (AMD EPYC).", "r²SCANh relaxation (24 atoms, 12 k-points, 7 steps): 28 s on 16 vCPUs (AMD EPYC).", "r²SCAN single point with band energies, 3 runs (24 atoms, 36 k-points): from 7 s (bands at 17 k-points) to 13 s (bands at 91 k-points) on 16 vCPUs, summing to 31 s.", "r²SCANh single point with band energies (24 atoms, 16 k-points, bands at 3 k-points): 19 s on 16 vCPUs (AMD EPYC).", "Together these used 34 vCPU-minutes."]}}